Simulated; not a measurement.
{"formula": "Pt9InSb2", "space_group": "P4/mmm", "property": "Mössbauer parameters", "of": {"nucleus": "121Sb"}, "method": {"name": "r²SCAN", "program": "dft", "known_error": "In our tests its isomer shifts missed 16 measured ones by 0.5 mm/s on average, and its quadrupole couplings missed 83 measured ones of various elements, three of them Sb's, by 10% in the median."}, "notes": ["The parameters are for atoms at rest. Velocities are for the γ ray of 37.13 keV. The coupling is eQVzz, for the ground level's tabulated quadrupole moment Q of −543 mb (Stone, IAEA, INDC(NDS)-0833, 2021).", "The isomer shift is against InSb, from the density at the nucleus by a straight line that is fitted to the measured shifts of 16 sites. In our tests that line put InSb itself at +0.47 mm/s, and not at zero. How well it ranks similar crystals hasn't been tested.", "Spin–orbit coupling is left out, which can move the gradients at and beside Pt, In and Sb. In our tests it moved some heavy elements' by next to nothing, and Bi's in Bi₂Se₃ by over half."], "caution": "Some of these results are doubtful; see the notes after them.", "values": {"sites": {"Sb": {"isomer_shift_mm_per_s": 0.86, "quadrupole_coupling_mm_per_s": -0.4, "Vzz_1e21_V_per_m2": 0.91, "asymmetry": 0, "Vzz_axis": "along c"}}}, "structure": {"cell": {"a": 4.041, "c": 12.102}, "sites": [["Pt", "1a", 0, 0, 0], ["Pt", "2e", 0, 0.5, 0.5], ["Pt", "2g", 0, 0, 0.3365], ["Pt", "4i", 0, 0.5, 0.1671], ["In", "1c", 0.5, 0.5, 0], ["Sb", "2h", 0.5, 0.5, 0.3271]], "relaxed_in": "r²SCAN", "starting_structure": "a calculated one from the Alexandria database"}, "ground_state": {"method": "r²SCAN", "program": "dft", "energy_above_hull_meV_per_atom": 73, "magnetic_order": "none"}, "notes_on_the_results": {"notes": ["At Sb, a coarser mesh of k-points changes the quadrupole coupling by 0.06 mm/s.", "By Löwdin's projections, Sb's valence shell holds 1.66 s and 3.05 p electrons, of which the p orbital along the axis of Vzz holds 1.01 electrons, and the two across it 1.02 each on average. These counts move charge from anions to cations, so they compare only between sites with like neighbours, and to about 0.03 electron. In our tests an imbalance of under 0.2 electron followed the gradient poorly. In a few test crystals an s electron was worth about −19 mm/s of shift, and a p electron +1."]}, "run_times": {"this_property": ["r²SCAN single point with electric field gradients (12 atoms, 968 k-points): 8 s on 16 vCPUs (AMD EPYC).", "r²SCAN single point with electric field gradients (12 atoms, 432 k-points): 33 s on 4 vCPUs (Intel Xeon).", "r²SCAN single point (12 atoms, 432 k-points): 43 s on 4 vCPUs (Intel Xeon).", "Together these used 7.2 vCPU-minutes."]}}